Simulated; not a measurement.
{"property": "migration barrier of a dopant or an impurity", "host": "SrTiO3", "host_structure": "tetragonal", "guest": "He", "defect": "interstitial He", "charge": 0, "unpaired_electrons": 0, "choice_of_charge": "Only this charge was tried. It needn't be the stable one at a given Fermi level.", "definition": "The highest point of the lowest path that was found on which the guest can travel without end in at least one direction, counted from the defect's lowest form (a form is a relaxed local minimum), at a fixed charge and spin. As for diffusion in equilibrium, the path needn't pass through that form, though a guest that starts there has to get out of it first. The guest may take a host atom's site while that atom stays beside it (within 3.3 Å for the lowest form, unless the path has a lower one, and about 4.7 Å on the way, or 0.3 Å more in the larger cell). It leaves out the energy to form the defect, and any trapping at others.", "method": "Plane-wave PAW DFT in our DFT code, on the host's r²SCAN lattice, with the supercell fixed and all atoms free. Forms were relaxed from many starts and joined by climbing-image elastic bands, in r²SCAN at 420 eV, in 80 sites with one mean-value k-point. The search then went on from its low forms and hops in 270 sites with one mean-value k-point. In all it took 80 relaxations and 51 bands in r²SCAN. r²SCAN's barrier is from single points on the deciding structures, at 520 eV with 2×2×2 k-points. HSE06's adds to each of those the change from r²SCAN to HSE06 in the 80-site cell, where both relaxed the forms and the bands. HSE06 had no search of its own. The barrier has no spin polarisation. Single points at 420 eV, with the searches' k-points, then tested the lowest form and the highest saddle against r²SCAN's triplet and, if that lay under 2.5 eV above, against a start with opposite spins. Warnings about magnetism can come from those. There is no zero-point, thermal, spin–orbit or added dispersion term.", "known_errors": "Against measured barriers of interstitials, r²SCAN missed 13 in covalent semiconductors, mostly silicon, by 0.11 eV on average (at worst 0.75 too low); 5 of H, Li and He in TiO₂, SnO₂ and In₂O₃ by 0.42 eV on average (at worst 1.15 too low); and 10 loosely measured ones, most in nitrides, by 0.43 eV on average (at worst 1.15 too low). HSE06 did about as well. None was of a halogen or in HfO₂, ZrO₂ or Al₂O₃, and a measured barrier can include trapping or be along a harder direction. The search can miss a lower form or path. A second one, with other random starts and twice the effort, moved 3 of 97 barriers by over 0.1 eV. VASP, on the same structures, came within 0.02 eV of 18 r²SCAN barriers of closed-shell defects in hosts with a gap, on average, and 0.11 at worst.", "migration_barrier_eV": {"r2SCAN": 0.83, "HSE06": 0.81}, "r2SCAN_barrier_is_for_travel": "in all three dimensions, to within about 0.05 eV", "directions": {"about": "These are r²SCAN's as relaxed, and those by extent count from form A. Directions and planes are in the conventional cell, and stand for their equivalents, which together may span more dimensions than one path does. All but the lowest had a lighter search, and so are upper bounds.", "r2SCAN_barriers_by_extent_of_travel_eV": {"within the (1 -1 0) plane": 0.83, "in all three dimensions": 0.83}}, "path": {"about": "Structures and energies here are r²SCAN's as relaxed, before the final single points, and energies count from form A. A letter stands for all of a form's copies by symmetry, and a hop may be taken either way. Up to five of the lowest forms are listed, with those on the path. Other atoms than those named may lie well off their sites.", "forms": {"A": {"r2SCAN_energy_eV": 0.0, "is": "He between the sites. Nearest to the guest are 4 O at 2.07 to 2.09 Å and 2 Sr at 2.15 to 2.20 Å."}, "B": {"r2SCAN_energy_eV": 0.01, "is": "He between the sites. Nearest to the guest are 4 O at 2.07 to 2.08 Å and 2 Sr at 2.15 to 2.21 Å."}, "C": {"r2SCAN_energy_eV": 0.06, "is": "He between the sites. Nearest to the guest are 4 O at 2.07 to 2.08 Å and 2 Sr at 2.17 to 2.18 Å."}, "D": {"r2SCAN_energy_eV": 0.09, "is": "He between the sites. Nearest to the guest are 4 O at 2.06 to 2.08 Å and 2 Sr at 2.17 to 2.18 Å."}}, "hops": [{"hop": 1, "between": ["A", "B"], "largest_moves": "He by 2.7 Å", "r2SCAN_energies_along_it_eV": [0.01, 0.25, 0.83, 0.38, 0.03, 0.03, 0.03], "is_the_highest": true}], "a_sequence_of_hops_that_repeats": [1, 1], "at_the_highest_saddle": "Nearest to the guest are 1 O at 1.86 Å, 1 Sr at 1.95 Å and 3 O at 2.26 to 2.31 Å."}, "r2SCAN_as_relaxed_by_sites_in_the_supercell_eV": {"80": 0.83, "270": 0.83, "80, for the larger cell's form and saddle": 0.88}, "structures": {"about": "The cells are the host's r²SCAN ones. The atoms are those within 4.5 Å of the guest, in Å from it, as r²SCAN relaxed them. The saddle needn't lie beside the lowest form.", "space_group": "I4/mcm (140)", "conventional_cell_ang": [[5.518, 0.0, 0.0], [0.0, 5.518, 0.0], [0.0, 0.0, 7.827]], "supercell_ang": [[-16.554, 0.0, 0.0], [0.0, 16.554, 0.0], [8.277, -8.277, -11.741]], "lowest_form": ["He 0.00 0.00 0.00", "O -1.49 1.44 0.03", "O 1.32 -1.60 0.03", "O -0.16 -0.17 -2.07", "O -0.01 -0.02 2.09", "Sr 1.51 1.53 -0.01", "Sr -1.56 -1.55 -0.02", "Ti 1.33 -1.40 1.91", "Ti -1.42 1.36 1.91", "Ti 1.32 -1.39 -1.99", "Ti -1.42 1.36 -2.00", "O 2.60 0.01 -1.84", "O 0.03 2.60 -1.98", "O 2.75 -0.12 1.88", "O -2.76 -0.14 1.90", "O -0.11 2.75 2.04", "O -2.89 -0.01 -1.86", "O -0.13 -2.77 2.06", "O 0.00 -2.91 -2.02", "O 2.66 2.65 1.96", "O 1.27 4.07 0.03", "Sr 4.07 -1.41 -0.03", "Sr 1.33 1.35 3.89", "Sr -1.43 4.11 -0.03", "Sr 1.33 1.35 -3.93", "O -2.76 -2.78 -1.92", "O -2.75 2.77 -1.96", "O 2.79 2.78 -1.90", "Sr -1.42 -1.40 3.89", "O 4.16 1.36 0.03", "O 2.78 -2.76 -1.95", "Sr 1.33 -4.17 -0.02", "O -1.52 1.30 -3.90", "O 1.42 -1.43 -3.90", "Sr -4.18 1.35 -0.02", "O -2.89 2.63 2.01", "O -1.37 -4.18 0.02", "O 2.65 -2.90 2.00", "O -1.52 1.29 3.94", "O 1.41 -1.42 3.94", "Sr -1.44 -1.41 -3.94"], "highest_saddle": ["He 0.00 0.00 0.00", "O -0.98 0.85 1.33", "Sr 0.94 -1.00 -1.39", "O 1.98 0.50 0.96", "O 0.60 1.98 -0.94", "O -1.99 -0.72 -0.94", "O -0.58 -2.05 1.04", "Ti -2.07 -0.66 0.98", "Ti 0.70 2.07 0.95", "Sr -2.05 2.01 -1.01", "Sr 0.70 -0.72 2.90", "O -0.58 0.50 -3.00", "O 2.18 -2.27 0.96", "Ti 3.43 -0.72 0.91", "Ti 0.70 -3.45 0.91", "Ti 0.72 2.01 -2.98", "Ti -2.03 -0.74 -2.97", "O 2.17 0.63 -2.91", "O 0.84 2.03 2.96", "O -0.55 3.50 1.03", "O 3.48 -0.85 -1.01", "O 0.71 -3.52 -1.00", "O -3.62 0.45 0.95", "O -0.70 -2.24 -2.97", "O -2.20 -0.89 2.97", "O 2.17 3.26 0.92", "Sr 3.46 2.00 -1.03", "O -3.35 -2.27 0.91", "Sr -2.03 -3.48 -1.02", "Sr -2.12 2.09 3.01", "O 2.10 -2.20 -3.09", "O -3.34 0.67 -2.91", "O -0.75 3.26 -2.98"]}, "warnings_in_any_run_including_those_set_aside": {"cutoff_below_recommended": "The cutoff of 420 eV is below the recommended 700 eV.", "changed_orbitals": "An atom's p, d or f electrons moved to other orbitals or atoms between two SCF runs.", "barrier_in_doubt": "The path is highest at an end point, so it has no barrier, to the accuracy of force_tolerance.", "neb_end_point": "The last end point is at least 0.094 eV higher than another geometry on the same side of the energy maximum, so the barrier from this end point is underestimated.", "lost_moment": "An atom or the cell lost its initial magnetic moment."}, "run_times": ["a first look at one charge, with several r²SCAN relaxations side by side, in our DFT code (81 atoms): 185 s on 16 vCPUs (AMD EPYC).", "a stretch of the search, which is many r²SCAN relaxations and elastic bands, in our DFT code, 3 runs (81 to 271 atoms): 1,501 to 6,171 s each on 16 vCPUs (AMD EPYC).", "r²SCAN single point, in our DFT code, 2 runs (81 atoms): 25 to 26 s each on 16 vCPUs (AMD EPYC).", "r²SCAN single point, at the higher cutoff and on the finer mesh, in our DFT code, 6 runs (271 atoms): 400 to 480 s each on 16 vCPUs (AMD EPYC).", "relaxations in r²SCAN and then in HSE06, in our DFT code, 3 runs (81 atoms): 138 to 217 s each on 16 vCPUs (AMD EPYC).", "elastic bands in r²SCAN and then in HSE06, with their ends' relaxations, in our DFT code, 3 runs (81 atoms): 708 to 793 s each on 16 vCPUs (AMD EPYC).", "HSE06 single point, in our DFT code (81 atoms): 146 s on 16 vCPUs (AMD EPYC).", "r²SCAN single points that test a closed shell against spin-polarised states, in our DFT code, 3 runs (81 to 271 atoms): 64 to 503 s each on 16 vCPUs (AMD EPYC)."]}